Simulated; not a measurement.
{"formula": "CsTa3O6(SeO3)2", "space_group": "P-3m1", "property": "relaxed structure and ground state", "method": {"name": "PBE", "program": "VASP 6.6.1", "in_general": "The crystal is relaxed with density functional theory in VASP, a plane-wave PAW code, using PBE, a GGA functional, with spin. DFT starts from a learned potential's guess (PET-MAD or PET-OMat) where that lies near the starting structure, and from the starting structure too where the guess goes far. A few collinear magnetic orders are tried wherever a moment survives, and the relaxation keeps the starting symmetry unless such an order lowers it. All this is at 0 K, for perfectly ordered crystals, without zero-point energy, spin–orbit coupling, a Hubbard U or long-range dispersion forces. VASP gives the energies, forces and stresses, and our own optimiser moves the atoms and the cell, with the stress corrected for the finite cutoff."}, "structure": {"cell": {"a": 5.595, "c": 11.003}, "sites": [["Cs", "1a", 0, 0, 0], ["Ta", "1b", 0, 0, 0.5], ["Ta", "2d", "1/3", "2/3", 0.3058], ["Se", "2d", "1/3", "2/3", 0.7459], ["O", "6i", 0.166, 0.834, 0.3944], ["O", "6i", 0.4937, 0.5063, 0.8176]], "relaxed_in": "PBE", "starting_structure": "a measured one from the Crystallography Open Database", "before_relaxation": {"space_group": "P-3m1", "cell": {"a": 5.515, "c": 10.571}, "sites": [["Cs", "1a", 0, 0, 0], ["Ta", "1b", 0, 0, 0.5], ["Ta", "2d", "1/3", "2/3", 0.3004], ["Se", "2d", "1/3", "2/3", 0.7527], ["O", "6i", 0.166, 0.834, 0.3913], ["O", "6i", 0.4934, 0.5066, 0.8253]]}}, "values": {"volume_Å3_per_atom": 16.57, "density_g_per_cm3": 5.71, "formation_energy_eV_per_atom": -2.143, "band_gap_eV": 2.61, "least_direct_gap_eV": 2.61, "magnetic_order": "none"}, "measured": ["Measured at an unlisted temperature: a = 5.515 Å and c = 10.571 Å (Cao et al., Inorganic Chemistry, 2015; COD 4343180). The relaxed volume is 7.1% larger. In the measured cell, the relaxed fractional coordinates put every atom within 0.09 Å of its measured place."], "notes_on_the_results": {"notes": ["Relaxed CsTa₃O₆(SeO₃)₂: space group P-3m1, 18 atoms in the primitive cell, 16.57 Å³ per atom, 5.71 g/cm³", "Neighbours: Cs has 12 O at 3.44 Å. Ta1 has 6 O at 1.98 Å [TaO₆ octahedron]. Ta2 has 6 O (3 at 1.89 and 3 at 2.16 Å) [TaO₆ octahedron, uneven bonds, angles 85 to 96°]. Se has 3 O at 1.74 Å [SeO₃ trigonal pyramid]. O1 has 2 Ta at 1.89 and 1.98 Å (175° apart). O2 has 1 Se at 1.74 Å, 1 Ta at 2.16 Å (Se–O–Ta 114°) and 2 Cs at 3.44 Å. The shortest Ta–Ta distance is 3.87 Å.", "Formation energy: −2.143 eV per atom, from bcc Cs (space group Im-3m), bcc Ta (space group Im-3m), trigonal Se (space group P3_121) and O₂ molecules.", "Magnetism: no moments survive from a start with parallel spins.", "Band gap (PBE): 2.61 eV, direct, at Γ."]}, "run_times": {"this_calculation": ["VASP, PBE single point, 2 runs (18 atoms): 36 s (36 k-points, spin-polarised, light settings) and 38 s (81 k-points) on 32 vCPUs.", "The learned potential PET-OMat, finite-difference Hessian to precondition DFT's relaxation (18 atoms): 11 s on 4 vCPUs (Intel Xeon).", "VASP, PBE relaxation (18 atoms, 36 k-points, 4 steps): 1.9 min on 32 vCPUs (AMD EPYC).", "VASP, PBE single point with band energies (18 atoms, 36 k-points, bands at 54 k-points): 63 s on 32 vCPUs (Intel Xeon).", "Together these used 2.2 vCPU-hours."]}}